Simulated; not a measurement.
{"formula": "KHF2", "space_group": "I4/mcm", "property": "the phonon spectrum, its stability, and the vibrational entropy and zero-point energy", "method": {"name": "harmonic phonons, starting from the crystal as relaxed in r²SCAN", "program": "dft", "settings": {"functional": "PBEsol"}, "run_in": "PBEsol", "as_run": ["The crystal was first relaxed again in that method, from 13.26 to 13.37 Å³ per atom.", "The LO–TO splitting is from Born charges and ε∞ found by perturbation theory with PBEsol."], "by_quantity": ["standard entropy: PBEsol, harmonic, at 298 K, on the crystal relaxed again in that", "heat capacity: PBEsol, harmonic, at constant volume, at 298 K, on the crystal relaxed again in that", "highest phonon at Γ without LO–TO splitting: PBEsol, harmonic, on the crystal relaxed again in that"], "in_general": "Force constants come from frozen waves, after relaxing the crystal again if the functional is another, and the LO–TO splitting from Born charges. Anharmonicity is left out, so a structure that heat keeps stable can have imaginary modes. Soft modes depend strongly on the cell, and therefore on the functional. Nine in ten simple crystals' entropies lie within 6% of measured ones (76 tests; CRC Handbook; Robie and Hemingway, 1995). The DFT code gives the forces and Born charges. Our own scripts find the force constants and frequencies at the calculated wavevectors. phonopy interpolates between them, and the scripts sum over its modes."}, "notes": ["Harmonic phonons with PBEsol, by frozen waves at 13 distinct wavevectors, interpolated by phonopy from a superlattice that is at least 20 Å across. The crystal was first relaxed again in that method, from 13.26 to 13.37 Å³ per atom. The LO–TO splitting is from Born charges and ε∞ found by perturbation theory with PBEsol.", "Dispersion: every mode's frequency in cm⁻¹ along three lines from Γ, in the reciprocal axes of the conventional cell, up to the wave that doubles the primitive cell. A point with * is interpolated. At ζ = 0 the modes have the field of a long wave along that line."], "values": {"has_no_imaginary_phonon_by_PBEsol": true, "lowest_optical_phonon_at_Γ_(negative_if_imaginary)_by_PBEsol_in_cm⁻¹": 103, "highest_phonon_at_Γ_without_the_LO_shift_by_PBEsol_in_cm⁻¹": 1573, "lowest_phonon_among_the_waves_that_double_the_cell_(negative_if_imaginary)_by_PBEsol_in_cm⁻¹": 66, "most_imaginary_phonon_(negative_or_0_if_there_is_none)_by_PBEsol_in_cm⁻¹": 0, "top_of_the_phonon_spectrum_by_PBEsol_in_cm⁻¹": 1861, "mean_phonon_frequency_by_PBEsol_in_cm⁻¹": 480, "ratio_of_the_lowest_phonon_gap's_upper_edge_to_its_lower_(1_if_there_is_no_gap)_by_PBEsol": 2.62, "zero-point_energy_by_PBEsol_in_meV_per_atom": 89.3, "vibrational_entropy_at_298_K_by_PBEsol_in_J/(K·mol_of_atoms)": 26.0, "harmonic_heat_capacity_at_298_K_by_PBEsol_in_J/(K·mol_of_atoms)": 17.5}, "structure": {"cell": {"a": 5.613, "c": 6.732}, "sites": [["K", "4a", 0, 0, 0.25], ["H", "4d", 0, 0.5, 0], ["F", "8h", 0.1434, 0.6434, 0]], "relaxed_in": "r²SCAN", "starting_structure": "a measured one from the Crystallography Open Database"}, "notes_on_the_results": {"notes": ["Structure in PBEsol: {\"group\": \"I4/mcm\", \"cell\": {\"a\": 5.626, \"c\": 6.761}, \"sites\": [[\"K\", \"4a\", 0, 0, 0.25], [\"H\", \"4d\", 0, 0.5, 0], [\"F\", \"8h\", 0.1439, 0.6439, 0]]} Neighbours: K has 8 F at 2.74 Å [KF₈ square antiprism]. H has 2 F at 1.15 Å (180° apart). F has 1 H at 1.15 Å and 4 K at 2.74 Å. The shortest K–K distance is 3.38 Å.", "Stability: no mode is imaginary at the wavevectors that were calculated, and the interpolation finds none between them, though it can miss a weak instability to a uniform strain.", "At Γ the optical modes are at 103 (×2), 108, 133 (×2), 138 (×2), 141, 146, 148, 172 (×2), 192, 625, 634, 1196 (×2), 1203, 1253 and 1573 (×2) cm⁻¹. That is without the field of a longitudinal wave, with which the highest is 1861 cm⁻¹. No mode elsewhere is higher.", "On the zone's boundary, where a wave doubles the cell, the lowest mode at each point is 66 cm⁻¹ at q = (1/2, 1/2, 0), 86 cm⁻¹ at q = (0, 0, 1) and 86 cm⁻¹ at q = (1/2, 0, 1/2). The softest has 58% of its kinetic energy on K and 42% on F, and moves the atoms mostly along c. F moves furthest. Here q is in the reciprocal axes of the conventional cell.", "Branches, with each element's share of their kinetic energy: 16 from 0 to 238 cm⁻¹ (62% F, 37% K); 2 from 623 to 636 cm⁻¹ (100% F); 4 from 1192 to 1253 cm⁻¹ (97% H); 2 from 1573 to 1861 cm⁻¹ (98% H). The widest gap between them spans 556 cm⁻¹. The lowest gap runs from 238 to 623 cm⁻¹, and the frequency of its upper edge is 2.62 times that of its lower edge.", "The mean frequency is 480 cm⁻¹. By element it is 121 for K, 1331 for H and 234 for F. At 298 K the root-mean-square displacement along one axis, averaged over all directions, is 0.143 Å for K, 0.171 Å for H and 0.158 Å for F.", "The zero-point energy is 89.3 meV per atom, and the vibrational free energy, with it, is 47 meV per atom at 298 K, −57 at 600 K and −245 at 1000 K. At 298 K the entropy is 26.0 and the heat capacity at constant volume 17.5 J/(K·mol of atoms), which is 70% of 3R. These leave out anharmonicity and thermal expansion.", "Along (ζ, 0, 0), ζ = 0: 0 (×3), 103 (×2), 108, 133, 138 (×2), 141, 146, 148, 158, 172, 192, 224, 625, 634, 1196, 1203, 1219, 1253, 1573, 1861; ζ = 1/4*: 31, 44, 66, 100, 101, 113, 134, 136, 141, 141, 144, 147, 152, 166, 189, 218, 627, 632, 1201, 1204, 1216, 1252, 1580, 1829; ζ = 1/2: 59, 79, 95, 96, 112, 118, 124, 131, 137 (×2), 145, 150, 152, 158, 183, 209, 628, 630, 1207, 1207, 1208, 1249, 1600, 1749; ζ = 3/4*: 80, 89, 93, 102, 111, 112, 112, 118, 123, 127, 147, 161, 163, 165, 188, 211, 625, 634, 1197, 1200, 1211, 1247, 1622, 1666; ζ = 1: 86 (×2), 99, 101 (×2), 108, 114 (×2), 117 (×2), 136, 169, 171 (×2), 196, 216, 623, 636, 1192 (×2), 1212, 1247, 1630 (×2).", "Along (ζ, ζ, 0), ζ = 0: as above; ζ = 1/8*: 22, 23, 53, 100, 104, 110, 128, 137, 138, 143, 145, 148, 154, 172, 191, 222, 626, 634, 1196, 1204, 1218, 1253, 1574, 1848; ζ = 1/4: 42, 47, 97, 99, 101, 111, 119, 138, 139, 141, 141, 143, 153, 172, 188, 214, 628, 632, 1197, 1205, 1211, 1251, 1575, 1816; ζ = 3/8*: 58, 66, 92, 95, 108, 110, 115, 137, 138, 144, 144, 146, 159, 172, 184, 201, 629, 631, 1198, 1200, 1207, 1249, 1576, 1782; ζ = 1/2: 66, 74, 88, 94, 105, 105, 109, 136, 137, 145, 146, 162, 173, 173, 180, 181, 629, 632, 1194, 1198, 1207, 1248, 1576, 1767.", "Along (0, 0, ζ), ζ = 0: 0 (×3), 103 (×2), 108, 133 (×2), 138 (×2), 141, 148, 172 (×2), 192, 238, 625, 634, 1196 (×2), 1228, 1253, 1573 (×2); ζ = 1/4*: 25 (×2), 54, 103 (×2), 108, 131 (×2), 135 (×2), 140, 147, 171 (×2), 192, 235, 625, 634, 1196 (×2), 1231, 1248, 1582 (×2); ζ = 1/2: 50 (×2), 103, 105 (×2), 108, 125 (×2), 129 (×2), 134, 138, 171 (×2), 199, 226, 624, 635, 1194 (×2), 1234, 1237, 1601 (×2); ζ = 3/4*: 74 (×2), 106 (×2), 108, 111, 116 (×2), 121 (×2), 137, 145, 171 (×2), 210, 211, 623, 635, 1192 (×2), 1219, 1244, 1620 (×2); ζ = 1: 86 (×2), 99, 101 (×2), 108, 114 (×2), 117 (×2), 136, 169, 171 (×2), 196, 216, 623, 636, 1192 (×2), 1212, 1247, 1630 (×2)."]}, "run_times": {"this_calculation": ["PBEsol single point, 72 runs: from 1 s (8 atoms, 7×7×7 k-mesh) to 31 s (32 atoms, 32 k-points) on 4 vCPUs, summing to 17 min.", "PBEsol relaxation (8 atoms, 5×5×5 k-mesh, 4 steps): 4 s on 4 vCPUs (AMD EPYC).", "PBEsol single point with band energies, 2 runs (8 atoms, 5×5×5 k-mesh): 2 s (bands at 60 k-points) and 2 s (bands at 6 k-points) on 4 vCPUs (AMD EPYC).", "PBEsol DFPT permittivity and Born charges with their ground state (8 atoms, 5×5×5 k-mesh): 24 s on 4 vCPUs (AMD EPYC).", "phonopy, phonon spectrum and thermal properties from given force constants (8 atoms): 4 s on 4 vCPUs (Intel Xeon).", "phonopy, phonon dispersion from given force constants (8 atoms): 2 s on 4 vCPUs (Intel Xeon).", "Together these used 70 vCPU-minutes."]}}